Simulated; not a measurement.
{"formula": "YbMn4Al8", "space_group": "I4/mmm", "property": "surface energy and work function", "of": {"face": "(1 0 0)", "terminations": ["YbAl4, with Al at 1.41 Å beneath it as cut", "Al, with Al at 0.55 Å and 4 Mn at 0.81 Å beneath it as cut"]}, "method": {"name": "r²SCAN on a slab", "program": "dft", "known_error": "In our r²SCAN tests on four faces of Fe and Ni, work functions were 0.25 to 1.0 eV too low, and Fe's mean surface energy matched measurement; other magnets' are untested."}, "notes": ["The slab was started in the crystal's magnetic order, and no other was tried at the face.", "The surface stress is rough: in our test on one face of a metal, it went from 0.8 to 1.9 N/m with the mesh and the thickness.", "The moments are sizes, for each element's outermost atoms, however deep those lie. Each is within a sphere whose radius is about 0.4 of its atom's shortest bond, so a change in that bond at the face changes the value by that alone.", "The cut breaks 24.3 Al–Al (2.78 to 3.23 Å), 17.7 Mn–Al (2.57 to 2.69 Å), 8.8 Yb–Mn (3.39 Å) and 6.6 Yb–Al (3.04 to 3.22 Å) bonds per nm², for the two new faces together.", "The slab's two sides differ, so its energy and stress are their means, and any pair of numbers is in the order of the terminations.", "The slab is bare and stoichiometric. A learned potential (PET-OMat) chose its cut and starting positions, from which r²SCAN relaxed it, with its middle held. A reconstruction may have been missed, and no other thickness was tried.", "The values leave out spin–orbit coupling.", "The remaining notes are on the crystal's structure and ground state.", "r²SCAN binds trivalent Yb too weakly, by about 0.6 eV for each Yb atom beyond its usual error, and divalent YbCl₂ by 0.4, in our tests against measurement. It also puts Yb's filled 4f levels too high, which narrows the gap of a compound of divalent Yb or closes it.", "r²SCAN can give a metal moments that are too large, or that the real one lacks, and can choose the wrong order."], "caution": "The crystal's structure or ground state is in some doubt; see the notes after the results.", "values": {"mean_surface_energy_J_per_m2": 1.52, "work_function_eV": [4.22, 4.42], "mean_tensile_surface_stress_averaged_over_directions_N_per_m": 0.1, "outer_atoms_move_out_from_slab_middle_A": [{"Al": {"least": -0.03, "greatest": 0.07}, "Yb": -0.03}, {"Al": -0.12}], "moment_within_spheres_of_topmost_atoms_μB": [{"Mn": 2.95}, {"Mn": 3.34}], "their_moment_within_spheres_in_the_crystal_μB": [{"Mn": 2.78}, {"Mn": 2.78}]}, "structure": {"cell": {"a": 8.892, "c": 5.09}, "sites": [["Yb", "2a", 0, 0, 0], ["Mn", "8f", 0.25, 0.25, 0.25], ["Al", "8i", 0.3414, 0, 0], ["Al", "8j", 0.2789, 0.5, 0]], "relaxed_in": "r²SCAN", "starting_structure": "a calculated one from the Materials Project", "slab": {"atoms": 52, "thickness_A": 17.8, "surface_cell": {"a": 5.09, "b": 8.89, "gamma": 90.0}}}, "ground_state": {"method": "r²SCAN", "program": "dft", "energy_above_hull_meV_per_atom": 1, "magnetic_order": "antiferromagnetic"}, "notes_on_the_results": {"notes": ["The remaining notes are on the crystal's structure and ground state.", "A non-collinear magnetic order, of which none was calculated, is likely to be lower.", "Against the structure on which the magnetic orders were first compared, the lowest one's relaxation strains the crystal by up to 2.3%.", "Spin–orbit coupling takes the ground state's density of states at the Fermi level from 0.56 to 0.77 per eV per atom. So large a change may come from a sharp peak, and is then unreliable."]}, "run_times": {"this_property": ["The learned potential PET-OMat, first guess at the structure, which DFT may not use (26 atoms): 8 s on 4 vCPUs (AMD EPYC).", "The learned potential PET-OMat, screening and relaxations of candidate slabs, 4 runs: from 40 s (at most 96 atoms, 1 face) to 2.6 min (at most 168 atoms, 6 faces) on 16 vCPUs, summing to 6.1 min.", "r²SCAN relaxation in a fixed cell, 5 runs (spin-polarised, cell with vacuum, 5 steps): from 3.1 min (52 atoms, 24 k-points) to 9.0 min (52 atoms, 40 k-points) on 16 vCPUs (Intel Xeon), summing to 30 min.", "r²SCAN single point, 8 runs (spin-polarised): from 95 s (26 atoms, 605 k-points) to 16 min (78 atoms, 42 k-points, cell with vacuum) on 16 vCPUs (Intel Xeon), summing to 49 min.", "Together these used 22 vCPU-hours.", "These runs were for 5 cuts of its faces together."]}}